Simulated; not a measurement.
{"material": "amorphous SiO₂/largely crystalline HfO₂ with an oxide layer of 50% P and 50% Yb, at 3.6×10¹⁴ cations/cm²", "family": "thinner and thicker dipole layers between amorphous silica and largely crystalline hafnia", "design": {"dopant": "P", "codopant": "Yb", "share": 50, "cations": 4}, "added_cations_1e14_per_cm2": {"P": 1.81, "Yb": 1.81}, "method": "Learned potentials made this structure. NEP89 quenched the two films, and PET-MAD relaxed them, and then, with every mass set to 25 u, melted the middle of the stack at 5000 K, held it at 3200 K for 4.5 ps, cooled it to 1400 K in 9 ps and then to 100 K, and relaxed it. r²SCAN in VASP at 420 eV (PAW, Γ point, dipole correction) then relaxed it for up to 12 steps, towards 0.12 eV/Å. Atoms tagged 0 stayed where the potentials put them, and those tagged 2 moved as one body. A threshold shift is the vacuum step of a blank, which is the same stack with a layer of HfO₂, less this stack's. The learned potential is poor for open 4f shells, so it melted Lu in place of Yb, and only the DFT relaxation tells the two apart. There Yb is trivalent, with its 4f electrons held in the core, so their levels are left out of the gap. In trials with P alone, at eight cations a cell, no chain of bonds joined the silica to the hafnia in 3 of 16 cells. The shift of such a cell is that of two separate faces with the oxide between them, and not of a bonded gate stack. Our DFT code has no PAW file of Eu, Gd or Yb with 4f in the core, so VASP calculated these cells. The undoped ones are our DFT code's. The blank's layer has as many cations as this one. What HSE06 adds to the blank is taken from a blank with eight. No cell was tested for whether bonds still join the silica to the hafnia.", "check_against_measurements": "At this dose the method failed its check. With La, Al and Y, mean shifts from the blank were 0.165 V off, where predicting no shift gives 0.166, though the three came out in the measured order. From the stack with no layer, which wasn't the check's zero, they were 0.05 V off. The measured values were interpolated or scaled from other doses, and the other elements and quantities are unchecked at this one. No measured shift was compared for P. No measured shift was compared for Yb.", "limits": "There is no silicon channel, gate metal or fixed charge, and the layer was put at the interface by hand. The potentials have no explicit long-range electrostatics. PET-MAD's energies favour large dipoles more than r²SCAN's do, so it probably exaggerates differences between layers. The slab's free faces can set its gap. The melt's height is fixed by an assumed volume for each oxide, which the added thickness mostly repeats.", "note": "This is one small glass. Its step scatters from glass to glass by 0.6 to 1.2 V, depending on the layer, so only the mean of many is a prediction. A state's shares are of its weight inside VASP's PAW spheres, and another division would give other shares.", "zero_of_the_shifts": "The blank only adds HfO₂ to HfO₂, which should shift nothing, yet its vacuum step lies 0.21 ± 0.05 V from that of the stack with no layer, for an unknown cause. So the zero of these shifts is unsure by about that much, and those from the blank were mostly more negative than the measured ones. This layer's mean shift is negative from the blank and positive from the stack with no layer, so the calculation doesn't show which way it moves a threshold.", "threshold_shift_of_all_cells_V": {"mean": -0.205, "standard_error": 0.078, "cells": 126, "mean_from_the_stack_with_no_layer": 0.014}, "r2SCAN": {"vacuum_step_hafnia_less_silica_eV": -1.358, "slab_gap_eV": 4.323, "highest_filled_state_shares": {"Si": 0.0, "O": 0.93, "Hf": 0.06, "P": 0.0, "Yb": 0.01}, "lowest_empty_state_shares": {"Si": 0.0, "O": 0.15, "Hf": 0.85, "P": 0.0, "Yb": 0.0}, "threshold_shift_V": -0.335, "largest_force_left_eV_per_angstrom": 0.241, "dopants": {"P": {"effective_coordination_number": 3.99, "oxygen_bond_angstrom": 1.535, "share_of_its_oxygens_on_Si": 0.25, "share_of_its_oxygens_on_Hf": 0.62}, "Yb": {"effective_coordination_number": 5.76, "oxygen_bond_angstrom": 2.192, "share_of_its_oxygens_on_Si": 0.1, "share_of_its_oxygens_on_Hf": 0.9}}, "Si_O_Si_bridges": 44, "oxygens_on_one_Si": 8, "O_O_bonds": 0}, "structure_from_the_learned_potentials": {"cell_angstrom": [10.5, 10.5, 28.0], "elements": "Si Si O O O Si O Si Si O O Si O O Si O O O O O O Si O O Si Si Si Si O O O Si O O O O Si O Si O O O O O Si O O O Si O O Si O Si O O Si O O O Si O Si O O O O O Si O Si O Hf O Hf O O O O O O O O O Hf Hf Hf Hf O O O O O O O Hf Hf Hf O O O O O Hf Hf O O O O Hf O Hf O O O Hf O Hf Hf O Hf O O Hf O O O O Hf Hf Hf O Hf O O O O O Hf O Hf O O O P O Yb O O O Yb O P O O O", "tags": "110100111011100001001011010000100110001000000011011111000101111100111011111111111121212121222112112221222221222212122122121212212121112121111222111111111111", "positions_angstrom": [[0.732, 4.028, 10.043], [6.745, 8.174, 9.146], [6.332, 1.3, 5.102], [10.445, 0.412, 12.083], [5.314, 8.679, 8.31], [4.929, 1.329, 5.956], [4.3, 0.956, 12.597], [8.538, 4.058, 10.412], [10.298, 0.747, 13.74], [9.841, 3.925, 6.83], [5.253, 4.802, 12.379], [4.542, 10.228, 13.651], [0.94, 3.078, 11.331], [1.359, 10.039, 5.349], [8.41, 9.022, 7.297], [3.289, 8.158, 5.529], [5.456, 6.79, 6.326], [9.921, 4.874, 10.408], [3.045, 9.826, 7.542], [9.927, 9.384, 6.868], [3.919, 5.566, 10.404], [8.284, 3.799, 7.291], [2.286, 0.956, 11.053], [1.142, 1.734, 13.604], [10.483, 0.13, 5.994], [7.66, 8.497, 14.604], [7.74, 1.018, 5.877], [6.879, 6.454, 7.02], [4.402, 2.863, 6.036], [0.426, 1.409, 6.864], [8.887, 1.575, 13.67], [3.821, 6.833, 6.308], [3.861, 0.31, 5.266], [7.561, 4.951, 11.318], [7.305, 5.47, 13.863], [8.003, 7.577, 6.692], [0.567, 2.962, 7.256], [3.082, 6.84, 7.787], [1.111, 1.589, 11.944], [7.867, 2.301, 6.863], [8.279, 9.181, 8.889], [9.19, 0.723, 5.123], [6.716, 6.516, 8.64], [3.444, 5.372, 5.682], [4.472, 10.071, 8.315], [1.948, 3.514, 6.681], [6.896, 2.891, 12.855], [4.405, 0.209, 9.858], [2.856, 9.693, 5.912], [7.67, 9.914, 15.457], [7.963, 8.671, 13.016], [3.167, 5.632, 8.945], [6.674, 8.412, 10.714], [7.988, 1.8, 12.335], [8.104, 3.951, 8.883], [0.556, 2.949, 8.874], [3.469, 4.04, 6.632], [1.163, 5.599, 13.702], [7.447, 10.14, 6.659], [5.515, 9.292, 12.745], [6.772, 4.482, 12.632], [10.322, 10.238, 14.977], [4.055, 4.314, 11.456], [4.199, 2.83, 10.774], [3.98, 4.497, 8.137], [5.157, 0.792, 7.49], [1.698, 5.174, 9.432], [7.327, 0.427, 11.754], [3.871, 1.223, 11.039], [7.414, 4.981, 6.595], [6.918, 9.373, 12.0], [3.599, 10.403, 17.681], [5.748, 4.083, 17.416], [5.935, 5.471, 18.856], [7.606, 1.616, 18.788], [2.232, 7.557, 15.757], [4.162, 5.37, 16.96], [5.773, 7.942, 19.28], [2.351, 2.335, 19.162], [8.949, 7.721, 15.202], [9.073, 5.461, 18.539], [9.446, 2.713, 19.238], [2.351, 9.581, 22.889], [6.102, 0.451, 18.133], [2.349, 2.897, 21.363], [2.445, 4.102, 17.232], [5.848, 8.146, 21.369], [5.913, 9.548, 16.703], [4.099, 6.742, 20.883], [4.399, 8.074, 16.976], [9.35, 9.577, 22.894], [7.598, 9.264, 21.076], [2.348, 1.521, 22.836], [0.903, 10.349, 17.581], [3.372, 9.139, 13.967], [4.101, 0.232, 22.461], [9.423, 9.471, 16.69], [9.514, 3.953, 17.38], [2.349, 6.771, 22.839], [0.599, 9.264, 21.073], [0.602, 6.743, 20.882], [7.65, 3.08, 17.442], [0.599, 4.014, 21.071], [5.849, 2.898, 21.364], [7.6, 0.23, 22.462], [2.347, 4.329, 22.89], [7.597, 6.744, 20.883], [6.152, 7.955, 15.004], [4.098, 1.493, 20.88], [7.6, 5.481, 22.462], [0.602, 1.492, 20.878], [9.349, 2.897, 21.363], [9.296, 7.914, 19.343], [5.85, 4.326, 22.892], [5.814, 2.735, 19.236], [4.099, 5.481, 22.464], [7.6, 1.493, 20.879], [2.278, 8.923, 17.306], [0.6, 5.48, 22.461], [9.35, 6.768, 22.836], [0.52, 1.412, 18.705], [4.1, 4.015, 21.075], [9.061, 0.459, 18.063], [9.349, 8.147, 21.367], [7.6, 8.539, 17.455], [4.102, 9.267, 21.072], [9.349, 1.517, 22.832], [2.424, 7.969, 19.046], [2.35, 8.147, 21.366], [4.196, 1.432, 18.714], [0.6, 0.232, 22.459], [7.066, 5.802, 16.54], [4.215, 6.61, 18.68], [2.472, 5.331, 18.823], [5.849, 9.575, 22.898], [2.516, 4.028, 15.123], [9.35, 4.327, 22.89], [4.117, 2.819, 17.273], [4.072, 7.566, 14.95], [0.642, 5.249, 16.893], [7.574, 6.967, 18.726], [5.85, 1.515, 22.831], [7.6, 4.015, 21.073], [5.846, 6.766, 22.838], [2.497, 4.903, 13.883], [6.346, 3.825, 15.401], [0.272, 6.647, 15.336], [5.111, 0.085, 15.123], [3.641, 5.939, 13.977], [2.85, 4.134, 12.569], [0.483, 6.572, 18.751], [0.251, 7.99, 17.118], [7.41, 4.916, 15.328], [8.67, 2.568, 11.063], [8.909, 4.544, 15.47], [0.674, 2.76, 17.241]]}, "structure_after_r2SCAN": {"cell_angstrom": [10.5, 10.5, 28.0], "elements": "Si Si O O O Si O Si Si O O Si O O Si O O O O O O Si O O Si Si Si Si O O O Si O O O O Si O Si O O O O O Si O O O Si O O Si O Si O O Si O O O Si O Si O O O O O Si O Si O Hf O Hf O O O O O O O O O Hf Hf Hf Hf O O O O O O O Hf Hf Hf O O O O O Hf Hf O O O O Hf O Hf O O O Hf O Hf Hf O Hf O O Hf O O O O Hf Hf Hf O Hf O O O O O Hf O Hf O O O P O Yb O O O Yb O P O O O", "tags": "110100111011100001001011010000100110001000000011011111000101111100111011111111111121212121222112112221222221222212122122121212212121112121111222111111111111", "positions_angstrom": [[0.728, 4.003, 10.071], [6.742, 8.179, 9.155], [6.332, 1.3, 5.102], [10.395, 0.336, 12.057], [5.314, 8.679, 8.31], [4.929, 1.329, 5.956], [4.195, 1.083, 12.548], [8.511, 4.083, 10.412], [10.284, 0.703, 13.707], [9.841, 3.925, 6.83], [5.126, 4.674, 12.426], [4.503, 10.415, 13.656], [0.9, 3.006, 11.333], [1.359, 10.039, 5.349], [8.41, 9.022, 7.297], [3.289, 8.158, 5.529], [5.456, 6.79, 6.326], [9.917, 4.866, 10.432], [3.045, 9.826, 7.542], [9.927, 9.384, 6.868], [4.022, 5.662, 10.345], [8.284, 3.799, 7.291], [2.218, 0.868, 10.97], [1.156, 1.638, 13.555], [10.483, 0.13, 5.994], [7.559, 8.715, 14.645], [7.74, 1.018, 5.877], [6.879, 6.454, 7.02], [4.402, 2.863, 6.036], [0.426, 1.409, 6.864], [8.903, 1.573, 13.647], [3.821, 6.833, 6.308], [3.861, 0.31, 5.266], [7.439, 4.958, 11.236], [7.178, 5.619, 13.737], [8.003, 7.577, 6.692], [0.567, 2.962, 7.256], [3.082, 6.84, 7.787], [1.07, 1.501, 11.894], [7.867, 2.301, 6.863], [8.279, 9.181, 8.889], [9.19, 0.723, 5.123], [6.716, 6.516, 8.64], [3.444, 5.372, 5.682], [4.472, 10.071, 8.315], [1.948, 3.514, 6.681], [6.938, 2.963, 12.91], [4.394, 0.249, 9.837], [2.856, 9.693, 5.912], [7.626, 10.174, 15.421], [7.856, 8.788, 13.049], [3.183, 5.648, 8.944], [6.63, 8.466, 10.717], [7.973, 1.844, 12.346], [8.104, 3.951, 8.883], [0.556, 2.949, 8.874], [3.469, 4.04, 6.632], [1.016, 6.058, 13.48], [7.447, 10.14, 6.659], [5.404, 9.437, 12.705], [6.686, 4.517, 12.584], [10.303, 10.206, 14.96], [3.957, 4.395, 11.39], [3.983, 2.898, 10.716], [3.98, 4.497, 8.137], [5.157, 0.792, 7.49], [1.754, 5.13, 9.508], [7.275, 0.502, 11.742], [3.782, 1.263, 10.982], [7.414, 4.981, 6.595], [6.827, 9.458, 11.99], [3.442, 10.864, 17.53], [5.597, 4.476, 17.296], [5.77, 5.892, 18.692], [7.452, 2.032, 18.682], [2.182, 7.79, 15.804], [4.074, 5.896, 16.674], [5.649, 8.327, 19.209], [2.203, 2.658, 19.135], [8.778, 7.891, 15.289], [8.951, 5.871, 18.44], [9.304, 3.12, 19.129], [2.209, 9.979, 22.772], [5.95, 0.892, 18.008], [2.206, 3.295, 21.246], [2.277, 4.605, 16.952], [5.706, 8.544, 21.252], [5.79, 9.958, 16.627], [3.957, 7.14, 20.766], [4.289, 8.519, 16.996], [9.208, 9.975, 22.776], [7.456, 9.662, 20.959], [2.206, 1.919, 22.718], [0.746, 10.71, 17.6], [3.399, 9.354, 14.207], [3.959, 0.629, 22.343], [9.27, 9.77, 16.768], [9.374, 4.36, 17.281], [2.207, 7.169, 22.721], [0.457, 9.662, 20.956], [0.46, 7.141, 20.765], [7.485, 3.531, 17.406], [0.457, 4.412, 20.953], [5.707, 3.296, 21.246], [7.458, 0.628, 22.344], [2.205, 4.727, 22.773], [7.455, 7.142, 20.765], [6.033, 8.246, 15.043], [3.956, 1.891, 20.762], [7.457, 5.879, 22.345], [0.459, 1.89, 20.76], [9.207, 3.294, 21.246], [9.169, 8.34, 19.212], [5.708, 4.723, 22.775], [5.648, 3.148, 19.123], [3.957, 5.879, 22.347], [7.458, 1.89, 20.762], [2.17, 9.352, 17.18], [0.458, 5.878, 22.344], [9.208, 7.166, 22.719], [0.391, 1.839, 18.616], [3.957, 4.413, 20.958], [8.907, 0.905, 17.929], [9.207, 8.544, 21.25], [7.433, 8.915, 17.439], [3.96, 9.665, 20.955], [9.207, 1.914, 22.715], [2.306, 8.398, 18.935], [2.208, 8.545, 21.249], [4.022, 1.873, 18.597], [0.458, 0.629, 22.342], [6.951, 6.054, 16.375], [4.084, 7.066, 18.568], [2.373, 5.761, 18.585], [5.706, 9.973, 22.78], [2.338, 4.494, 14.899], [9.208, 4.725, 22.773], [3.895, 3.326, 17.208], [4.046, 7.646, 15.081], [0.447, 5.673, 16.719], [7.446, 7.331, 18.668], [5.708, 1.913, 22.713], [7.458, 4.413, 20.956], [5.704, 7.164, 22.721], [2.338, 5.347, 13.631], [6.152, 4.072, 15.316], [0.231, 7.145, 15.18], [5.166, 0.474, 15.02], [3.503, 6.342, 13.706], [2.619, 4.503, 12.357], [0.377, 6.97, 18.625], [0.19, 8.37, 17.038], [7.274, 5.106, 15.21], [8.652, 2.605, 11.074], [8.738, 4.662, 15.35], [0.586, 3.224, 17.189]]}, "run_times": ["melt and quench of 2 cells with the learned potential PET-MAD, 64 runs (156 atoms): 1,892 to 5,159 s each on 4 vCPUs (AMD EPYC, Intel Xeon).", "r²SCAN relaxation in VASP, 128 runs (156 atoms): 728 to 9,802 s each on 16 vCPUs (AMD EPYC, Intel Xeon).", "HSE06 single point in VASP, 4 runs (156 atoms): 1,035 to 1,265 s each on 16 vCPUs (AMD EPYC, Intel Xeon)."]}